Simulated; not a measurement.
{"formula": "MnRh6Zn5", "space_group": "Cmmm", "property": "orbital make-up of the electronic states", "method": {"name": "r²SCAN, with Löwdin's projections of the states", "program": "our DFT code", "known_error": "In our tests on 61 crystals, our DFT code and VASP agreed within 0.05 eV on a centre and 1 point on a share nine times in ten, but another choice of orbitals often changes a share by 10 to 60% of itself, and typically moves a centre by 0.1 eV, or by 0.3 for an early metal's d and 0.7 for a metal's p."}, "notes": ["Our DFT code projects the states on free atoms' orbitals, made orthogonal by Löwdin's method, and our own script averages over energy, so counts and shares are approximate.", "A shell's centre is the mean energy of the middle 80% of its filled states, over all its element's atoms, and its marks are the means around their 10% and 90% points. Its count includes its share of the bonds, so a formally empty shell has one too.", "In our tests against measurement (in arXiv:1505.05245 and arXiv:2007.11150), r²SCAN put the d states of Zn and Cd 1.6 to 3.2 eV too high.", "Energies are from the Fermi level, and states are counted down to −12 eV, or −17 for Zn 3d. A shell may have gaps between its marks, so its centre is a mean and needn't be a level. Weight in a distant band can pull a mark far out, and the centre too.", "Densities of states are of both spins, and are converged to about 5%, except beside narrow peaks and in dips. Those at the Fermi level are averaged over about 0.1 eV, so beside a steep edge they take in its tail.", "The rest of the states lies in shells that aren't named, such as most elements' outer s, or in no orbital, as between the atoms. Most metals' empty p shells aren't projected on, so their neighbours' counts and shares take in part of that weight.", "The remaining notes are on the crystal's structure and ground state.", "r²SCAN can give a metal moments that are too large, or that the real one lacks, and can choose the wrong order."], "structure": {"cell": {"a": 4.23, "b": 12.673, "c": 5.976}, "sites": [["Mn", "2a", 0, 0, 0], ["Rh", "4l", 0, 0.5, 0.251], ["Rh", "8n", 0, 0.1664, 0.25], ["Zn", "2d", 0, 0, 0.5], ["Zn", "4i", 0, 0.334, 0], ["Zn", "4j", 0, 0.3334, 0.5]], "relaxed_in": "r²SCAN", "starting_structure": "a calculated one from the Alexandria database"}, "values": {"filled_shells": {"Mn 3d": {"electrons_per_atom": 5.5, "centre_eV": -2.69, "lower_mark_eV": -4.4, "upper_mark_eV": -0.8}, "Rh 4d": {"electrons_per_atom": 8.7, "centre_eV": -2.09, "lower_mark_eV": -4.7, "upper_mark_eV": -0.5}, "Zn 3d": {"electrons_per_atom": 10.0, "centre_eV": -6.73, "lower_mark_eV": -7.1, "upper_mark_eV": -5.8}}, "states_at_the_fermi_level_per_eV_per_atom": 0.54, "mean_states_per_eV_per_atom_in_ranges_from_the_fermi_level": {"−1.5 to 0 eV": 1.3, "−0.3 to 0 eV": 0.75, "0 to 0.3 eV": 0.43, "0 to 1.5 eV": 0.28}, "shares_at_the_fermi_level_percent": {"Rh 4d": 71, "Mn 3d": 9, "Zn 3d": 2, "the rest": 18}, "states_at_the_fermi_level_per_eV_per_atom_of_its_element": {"Mn 3d": 0.6, "Rh 4d": 0.78, "Zn 3d": 0.022}}, "ground_state": {"method": "r²SCAN", "program": "our DFT code", "energy_above_hull_meV_per_atom": 0, "magnetic_order": "antiferromagnetic"}, "notes_on_the_results": {"notes": ["Within 1.5 eV of the Fermi level the density of states, per eV and atom and averaged over about 0.1 eV, is highest (1.60) at −1.25 eV. Within 1.5 eV of the Fermi level it is lowest (0.17) at +1.05 eV."]}, "run_times": {"this_property": ["Our DFT code, r²SCAN single point with density of states (24 atoms, 9×9×9 k-mesh, 16×16×16 k-mesh for the density of states, spin-polarised): 5.7 min on 16 vCPUs (AMD EPYC)."]}}